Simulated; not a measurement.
{"step": "SiCl3I* → SiCl3* + I*", "face": "Mo₅Si₃(110)", "about": "Part of a network of reactions for the thermal atomic layer deposition of Mo5Si3 on itself. The slab was cut from the crystal at rev-vdW-DF2's lattice (a = 9.661, c = 4.905 Å), and is 6.8 Å thick, with its lowest 39% of atoms held and Si outermost. In rev-vdW-DF2 it had the lowest surface energy of 18 endings of 3 low-index faces that aren't polar, each in its smallest cell, at chemical potentials midway between those of the film's equilibria with its two neighbouring solids. In rev-vdW-DF2's tests of this slab with Cl, CO and an adatom, a finer k-mesh than the energies' moved an energy of adsorption by up to 0.01 eV (0.7%), a wider cell (where the site was the same) by 0.010 eV (0.5%), and more held layers by 0.11 eV (5.8%), where the percentages are of those energies' mean size.", "method": "Plane-wave PAW DFT in our DFT code. rev-vdW-DF2 made the structures and vibrations, from starts that learned potentials proposed, and r²SCAN+rVV10, optB88-vdW and RPBE are single points on those structures. optB88-vdW is close kin to rev-vdW-DF2, so their agreement shows little, and RPBE has no dispersion, so it binds large fragments too weakly. A star marks what is adsorbed. Each fragment is alone in its cell on a clean face, where a film that grows is crowded and rough. Energies are electronic, with no zero-point energy unless they say so. The slab is Mo30Si24, with its lowest 21 atoms held, in a cell of 1.01 nm² by 25 Å, with a dipole correction. Its k-mesh is 2×2 shifted for structures and 3×3 for energies, which are extrapolated from a Gaussian smearing of 0.2 eV. Each energy had a search for lower electronic states. rev-vdW-DF2's also tested for a magnet, and the other methods have spin only where it found one. Wavenumbers are with the slab held still, so by the reduced mass the stretch of a bond to one of its atoms is too low, by up to about half where that atom is much the lighter. Reactants and products are each at their lowest found, and apart, from runs that aren't among those timed here. For a metal complex that any cycle doses, a whole silane, H2, O2, O3 and N2O, that is only among the forms in which it lands from the gas. Free molecules and solids were relaxed in rev-vdW-DF2 too, in cells and meshes of their own, and each method has one cutoff for them and the slab. Atoms count as bonded within 1.22 times the sum of their covalent radii plus 0.1 Å, and hollows of different stacking aren't told apart.", "search": "The learned potential PET-MAD began 18 scans and 40 guesses with the bonds half made, and refined the lowest, which it also tried at 24 other places. Another learned potential climbed from 32 copies of the lowest tops. DFT tried 3 of the lowest paths, and a lower one may exist. Moves between sites and conformers are taken to be faster than the step. One calculator jumped between all these structures, which is the likely cause of any warning on its trajectory's energy.", "known_errors": ["Against 15 barriers of small molecules on Ru, Rh, Ir and NiAl, derived from measurements (three are those of functionals that match molecular beams, one of them RPBE), the mean absolute error was 0.41 eV (46% of the mean size) in rev-vdW-DF2, 0.50 (55%) in r²SCAN+rVV10, 0.35 (39%) in optB88-vdW and 0.16 (18%) in RPBE. On average rev-vdW-DF2 put the 7 from the gas 0.56 eV (77%) too low, the 5 splittings on the surface 0.29 eV (31%) too low and the 3 recombinations 0.28 eV (22%) too high. In rev-vdW-DF2, 29 differences between them of over 0.2 eV (0.87 on average) were 58% off, and 86% had the right sign. So rev-vdW-DF2 missed our pass mark (0.2 eV and 25%, with differences under 50% off and 85% right in sign). RPBE met it. Trends between faces are barely tested. No measured case had a halogen, a precursor or a large ligand, or was on Mo or a silicide.", "A random 162 steps were searched again on PET-MAD alone, about three times as hard and from another seed. In rev-vdW-DF2 its top was over 0.1 eV lower (about 14% of a typical barrier) in 24, and that much higher in 11. Only 10 of the lower ones were converged saddles that lead to the products, and those were at most 0.5 eV lower.", "As a test of the program alone, VASP made r²SCAN+rVV10 single points on the same structures for 1099 steps of smaller fragments without spin. Its barriers differed from our DFT code's by a mean 0.004 eV (0.6% of their mean size), and by at most 0.03."], "outcome": "The top is a saddle that was converged on DFT's forces, with a negative curvature along its mode. DFT relaxations from its two sides gave the structures before and after it. Those could stop at 0.05 eV/Å, so either may be a shelf and no true minimum.", "top_above_the_reactants_eV": {"rev-vdW-DF2": 0.2, "r²SCAN+rVV10": 0.34, "optB88-vdW": 0.19, "RPBE": 0.13, "range": "0.21 eV, 98% of their mean size (0.15 eV without RPBE)"}, "top_above_the_free_molecule_eV": {"rev-vdW-DF2": -0.44, "r²SCAN+rVV10": -0.31, "optB88-vdW": -0.5, "RPBE": 0.55, "range": "1.05 eV, 233% of their mean size (0.19 eV without RPBE)", "signs": "differ, but only by RPBE's"}, "reaction_energy_eV": {"rev-vdW-DF2": -1.89, "r²SCAN+rVV10": -1.88, "optB88-vdW": -1.86, "RPBE": -1.49, "range": "0.40 eV, 22% of their mean size (0.03 eV without RPBE)", "signs": "agree"}, "rates": {"about": "By transition-state theory, at kT/h over the highest in free energy of the top and the two sides, with no tunnelling, diffusion or count of equivalent paths. Where two fragments meet, a constant is per site, and is to be multiplied by both coverages. The adsorbate's atoms vibrate harmonically on a rigid slab, with imaginary modes and those under 50 cm⁻¹ raised to that, which understates the entropy of what is loosely bound.", "°C": [200, 300, 400], "forward": {"rev-vdW-DF2_zero_point_change_to_the_top_eV": -0.02, "rev-vdW-DF2_prefactor_over_the_top_at_300_°C_per_s": "3.7e+12", "log10_rate_constant_per_s": {"rev-vdW-DF2": [10.6, 10.9, 11.2], "r²SCAN+rVV10": [9.1, 9.7, 10.2], "optB88-vdW": [10.7, 11.1, 11.3], "RPBE": [11.3, 11.5, 11.7], "range": [2.2, 1.8, 1.5], "range_without_RPBE": [1.6, 1.4, 1.1]}}, "backward": {"rev-vdW-DF2_zero_point_change_to_the_top_eV": -0.01, "rev-vdW-DF2_prefactor_over_the_top_at_300_°C_per_s": "1.5e+13", "log10_rate_constant_per_s": {"rev-vdW-DF2": [-9.0, -5.1, -2.4], "r²SCAN+rVV10": [-10.4, -6.2, -3.3], "optB88-vdW": [-8.6, -4.8, -2.1], "RPBE": [-3.9, -0.9, 1.2], "range": [6.5, 5.3, 4.5], "range_without_RPBE": [1.8, 1.4, 1.2]}}, "from_the_gas": {"about": "Of an ideal gas that is trapped at every collision, and then either leaves or takes this step, on 15 sites a nm².", "collisions_per_site_and_s_at_10_Pa": [5000.0, 4500.0, 4200.0], "log10_chance_per_collision": {"rev-vdW-DF2": [-0.2, -0.5, -0.9], "r²SCAN+rVV10": [-1.2, -1.6, -1.8], "optB88-vdW": [-0.1, -0.2, -0.5], "RPBE": [-10.3, -9.1, -8.2], "range": [10.2, 8.9, 7.7], "range_without_RPBE": [1.1, 1.4, 1.3]}}}, "in_rev-vdW-DF2": {"apart": {"SiCl3I*": "I to 2 Mo", "SiCl3*": "Cl to 1 Mo; Si to 1 Mo", "I*": "I to 2 Mo"}, "along_the_path": {"before": {"eV_against_the_top_on_the_structures_mesh": -0.21, "parting_Si2–I5_Å": 2.62, "bonded": "I to 2 Mo"}, "top": {"eV_against_the_top_on_the_structures_mesh": 0.0, "parting_Si2–I5_Å": 2.77, "bonded": "I to 2 Mo"}, "after": {"eV_against_the_top_on_the_structures_mesh": -1.67, "parting_Si2–I5_Å": 4.12, "bonded": "Si to 1 Si; I to 2 Mo"}}, "at_the_top": {"bonds_to_the_slab_Å": {"I5–Mo(s)": [2.76, 3.19]}, "own_bonds_Å": {"Cl1–Si2": 2.08, "Si2–Cl3": 2.08, "Si2–Cl4": 2.08, "Si2–I5": 2.77}, "bader_charge_e": -0.29, "bader_charges_e": {"Cl1": -0.71, "Si2": 2.1, "Cl3": -0.72, "Cl4": -0.71, "I5": -0.24}, "work_function_eV": {"clean": 4.92, "with_it": 5.29}, "d_band_centre_of_the_bonded_atoms_when_clean_eV": -0.32, "largest_move_of_a_slab_atom_Å": 0.13, "wavenumbers_cm-1": "57i 15 22 37 43 61 77 81 127 139 173 236 425 506 520", "structure_Å": "Cl1 0.00 0.00 5.06; Si2 -0.27 -1.00 3.26; Cl3 1.09 -2.57 3.33; Cl4 -2.22 -1.73 3.37; I5 0.52 1.14 1.69; Mo(s) 1.68 2.47 -0.97; Mo(s) -0.19 0.44 -0.89"}}, "notes": ["SiCl3I* is taken as it lands from the gas, with no full bond from its Si to the slab. A form with one may be much lower, and may be the one in which it lands on another face.", "In RPBE the reactant lies above the free molecule at this structure, so that method's rates here mean little."], "run_times": ["a search for a fragment's poses with the learned potential PET-MAD (59 atoms): 333 s on 16 vCPUs (Intel Xeon).", "a search for a step's saddles with the learned potential PET-MAD (59 atoms): 1,274 s on 16 vCPUs (AMD EPYC).", "rev-vdW-DF2 search for a saddle and its ends in our DFT code, with the learned potential PET-MAD choosing the steps, 2 runs (59 atoms): 299 to 737 s each on 16 vCPUs (AMD EPYC).", "rev-vdW-DF2 relaxation of a slab in our DFT code (54 atoms): 20 s on 16 vCPUs (AMD EPYC).", "rev-vdW-DF2 single point on a slab in our DFT code, with a search for lower electronic states, 3 runs (54 to 59 atoms): 17 to 148 s each on 16 vCPUs (AMD EPYC, Intel Xeon).", "r²SCAN+rVV10 single point on a slab in our DFT code, with a search for lower electronic states, 2 runs (54 to 59 atoms): 51 to 91 s each on 16 vCPUs (AMD EPYC).", "optB88-vdW single point on a slab in our DFT code, with a search for lower electronic states, 2 runs (54 to 59 atoms): 35 to 41 s each on 16 vCPUs (AMD EPYC, Intel Xeon).", "RPBE single point on a slab in our DFT code, with a search for lower electronic states, 2 runs (54 to 59 atoms): 28 to 41 s each on 16 vCPUs (Intel Xeon).", "searches for saddles and their ends with a learned potential, and not DFT (59 atoms): 26 s on one shared H100.", "rev-vdW-DF2 force constants of an adsorbate by finite differences in our DFT code (59 atoms): 447 s on 16 vCPUs (AMD EPYC)."]}